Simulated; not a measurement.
{"formula": "BaLa2In2Se7", "space_group": "Pbam", "property": "the band gap in the modified Becke–Johnson potential, a semilocal stand-in for a hybrid", "method": {"name": "the mBJ potential, starting from the crystal as relaxed in r²SCAN+rVV10", "program": "VASP 6.6.1", "run_in": "mBJ", "in_general": "Tran and Blaha's potential (2009) is made for gaps. It is self-consistent on the ground state's structure and magnetic order, without spin–orbit coupling. In our tests against measured gaps, it erred by 0.2 eV without bias for 29 common s–p semiconductors, where r²SCAN was 0.55 too low. mBJ averaged 0.7 too low for wide-gap insulators, 0.4 for empty d shells and 1.3 for copper(I). Open d shells can be far off. VASP gives the potential and its levels, and our own scripts find the band edges.", "caveats": ["The authors of mBJ fitted its two parameters to the measured band gaps of 23 solids, and this crystal may have been among them."]}, "values": {"band_gap_in_mBJ_in_eV": 1.46, "excess_of_the_least_direct_gap_over_the_band_gap_in_mBJ_in_eV": 0}, "structure": {"cell": {"a": 12.138, "b": 12.955, "c": 4.207}, "sites": [["Ba", "2a", 0, 0, 0], ["La", "4g", 0.1184, 0.3566, 0], ["In", "4h", 0.2132, 0.6207, 0.5], ["Se", "2d", 0, 0.5, 0.5], ["Se", "4g", 0.1409, 0.717, 0], ["Se", "4h", 0.08, 0.1939, 0.5], ["Se", "4h", 0.2109, 0.9344, 0.5]], "relaxed_in": "r²SCAN+rVV10", "starting_structure": "a calculated one from the Open Quantum Materials Database"}, "notes_on_the_results": {"notes": ["Band gap in mBJ, by VASP, on the structure that r²SCAN+rVV10 gave: 1.46 eV, direct, at Γ.", "The potential's strength c, which follows from the cell's mean of |∇ρ|/ρ, is 1.24. Becke and Johnson's own potential has c = 1.", "Band gap in r²SCAN+rVV10 itself, by our DFT code in the ground state: 1.17 eV, direct, at Γ."]}, "run_times": {"this_calculation": ["VASP, mBJ ground state and band-edge search (24 atoms, 20 k-points): 40 min on 16 vCPUs (AMD EPYC)."]}}